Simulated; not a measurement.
{"formula": "K2CaThTe4", "space_group": "P2/m", "property": "effective masses", "method": {"name": "r²SCAN+rVV10 without spin–orbit coupling or phonons, as the bare bands' conductivity masses, averaged over each edge's carriers at 300 K", "program": "The DFT code and BoltzTraP2 26.3.1", "known_error": "We have no test on the bands of thorium, whose masses depend strongly on the functional."}, "notes": ["A carrier's mass is the harmonic mean over directions.", "The distance to the next band is the least at one k-point, among the states within 0.1 eV of the edge.", "In reality an actinide's 5f bands are much changed by spin–orbit coupling and by correlation, which are left out, so the figures for any edge that is made of them are only a rough guide.", "The remaining notes are on the crystal's structure and ground state.", "The gap in r²SCAN+rVV10 is typically 20 to 30% too narrow, by our tests.", "With spin–orbit coupling a gap in r²SCAN+rVV10 is usually too narrow, so it needn't be nearer the real one than the gap without."], "values": {"electron_mass_mₑ": 0.75, "electron_masses_by_direction_mₑ": {"along b": 0.43, "along [101]": 0.66, "at 3° from [10−1]": 5.7}, "electron_density_of_states_mass_mₑ": 1.1, "effective_density_of_conduction_states_at_300_K_per_cm3": 2.7e+19, "conduction_bottom_at": "Γ", "distance_to_the_next_conduction_band_eV": 0.81, "hole_mass_mₑ": 0.96, "hole_masses_by_direction_mₑ": {"along b": 0.56, "at 3° from a": 0.97, "at 3° from the normal to the ab plane": 3.1}, "hole_density_of_states_mass_mₑ": 1.2, "effective_density_of_valence_states_at_300_K_per_cm3": 3.2e+19, "valence_top_at": "Γ", "distance_to_the_next_valence_band_eV": 0.01}, "structure": {"cell": {"a": 7.902, "b": 4.611, "c": 8.498, "beta": 108.09}, "sites": [["K", "1a", 0, 0, 0], ["K", "1e", 0.5, 0.5, 0], ["Ca", "1f", 0, 0.5, 0.5], ["Th", "1g", 0.5, 0, 0.5], ["Te", "2m", 0.2453, 0, 0.7147], ["Te", "2n", 0.2658, 0.5, 0.2829]], "relaxed_in": "r²SCAN+rVV10", "starting_structure": "a calculated one from the Alexandria database"}, "ground_state": {"method": "r²SCAN+rVV10", "program": "dft", "energy_above_hull_meV_per_atom": 4, "magnetic_order": "none"}, "run_times": {"this_property": ["r²SCAN+rVV10 single point with band energies, 6 runs (8 atoms, 32 k-points): from 6 s (bands at 56 k-points) to 25 s (bands at 320 k-points) on 16 vCPUs, summing to 86 s.", "BoltzTraP2, band interpolation and Boltzmann transport (8 atoms, 6 bands, 752 irreducible k-points): 24 s on 4 vCPUs (AMD EPYC).", "Together these used 25 vCPU-minutes."]}}